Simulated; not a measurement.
{"formula": "Ag7Ga2Al2", "space_group": "Imm2", "property": "relaxed structure and formation energy", "method": {"name": "r²SCAN", "program": "dft", "known_error": "On alloys and other crystals with few anions or none in our tests, it missed measured formation enthalpies by 0.05 eV per atom and volumes by 1.5% on average. Its competing phases and elements may have used any of our builds. Put on one zero, their energies agreed within 0.13 meV per atom in nine of ten, but about one magnetic run in fifty ended in another state."}, "notes": ["A learned potential took the relaxation's first steps, and DFT finished it. No distortion of lower symmetry was looked for, except any that an order of spins or orbitals brings, so the crystal may be unstable against one.", "The hull is built from a list of measured and predicted phases of these elements, in the same method. Most of those were relaxed by a learned potential and then loosely by DFT, which in a few left the potential's cell as it was.", "In our tests the cohesive energies of 22 transition metals missed by 0.4 eV per atom on average, and a compound carries its elements' errors in proportion.", "The states at the Fermi level are averaged over about 0.1 eV.", "A label such as Ag1 counts that element's sites, in the structure's order.", "The formation energy is relative to fcc Ag, α-Ga and fcc Al.", "Our list of phases has no other structure of this formula, so none was compared."], "values": {"formation_energy_eV_per_atom": 0.006, "energy_above_hull_meV_per_atom": 57, "cohesive_energy_eV_per_atom": 2.99, "band_gap_eV": 0.0, "states_at_fermi_level_per_eV_per_atom": 0.25, "unenhanced_sommerfeld_coefficient_mJ_per_K2_per_mol_of_atoms": 0.59, "density_g_per_cm3": 8.41, "volume_Å3_per_atom": 17.03, "magnetic_order": "none", "dimensions_of_bonding": 3, "is_polar": true, "nearest_neighbours_Å": {"Ag–Al": 2.65, "Ag–Ga": 2.68}, "neighbours": {"Ag1": "2 Ga at 2.72 Å, 3 Al (1 at 2.79 and 2 at 2.97 Å) and 6 Ag (2 at 2.89 and 4 at 2.90 Å)", "Ag2": "3 Al (1 at 2.77 and 2 at 2.94 Å), 7 Ag at 2.85 to 2.96 Å and 2 Ga at 2.92 Å [distorted cuboctahedron]", "Ag3": "1 Al at 2.65 Å, 3 Ga (2 at 2.68 and 1 at 2.79 Å) and 6 Ag at 2.85 to 2.97 Å", "Ag4": "3 Al (1 at 2.68 and 2 at 2.81 Å), 3 Ga (2 at 2.70 and 1 at 2.90 Å) and 4 Ag (2 at 2.91, 1 at 2.96 and 1 at 2.97 Å)", "Ga": "9 Ag at 2.68 to 2.92 Å and 1 Al at 2.81 Å", "Al1": "7 Ag (2 at 2.77, 1 at 2.79 and 4 at 2.81 Å), 2 Ga at 2.81 Å and 2 Al at 2.95 Å", "Al2": "10 Ag at 2.65 to 2.97 Å and 2 Al at 2.95 Å [cuboctahedron]"}, "lowest_mixture_of_other_formulas": [{"formula": "Ag4Al", "space_group": "P2_13", "share_of_atoms": 0.455, "formation_energy_eV_per_atom": -0.062, "structure_is_by_analogy": true}, {"formula": "Ag3Al", "space_group": "R3", "share_of_atoms": 0.364, "formation_energy_eV_per_atom": -0.064, "structure_is_from": "the Materials Project"}, {"formula": "Ga", "share_of_atoms": 0.182}], "energy_above_that_mixture_meV_per_atom": 57}, "structure": {"cell": {"a": 4.342, "b": 12.661, "c": 6.815}, "sites": [["Ag", "2a", 0, 0, 0], ["Ag", "4d", 0, 0.1568, 0.3077], ["Ag", "4d", 0, 0.3488, 0.5272], ["Ag", "4d", 0, 0.3594, 0.0914], ["Ga", "4d", 0, 0.1887, 0.8086], ["Al", "2a", 0, 0, 0.5903], ["Al", "2b", 0, 0.5, 0.7967]], "relaxed_in": "r²SCAN", "before_relaxation": {"source": "a calculated one from the Alexandria database", "space_group": "Imm2", "cell": {"a": 4.428, "b": 12.778, "c": 6.827}, "sites": [["Ag", "2a", 0, 0, 0], ["Ag", "4d", 0, 0.156, 0.3113], ["Ag", "4d", 0, 0.3492, 0.5295], ["Ag", "4d", 0, 0.3633, 0.0966], ["Ga", "4d", 0, 0.192, 0.813], ["Al", "2a", 0, 0, 0.5945], ["Al", "2b", 0, 0.5, 0.7952]]}}, "notes_on_the_results": {"notes": ["No lower state came from starting with parallel spins."]}, "run_times": {"relaxation_and_ground_state": ["The learned potential PET-MAD, first guess at the structure, which DFT may not use (11 atoms): 22 s on 4 vCPUs (AMD EPYC).", "r²SCAN single point, 5 runs (11 atoms): from 18 s (48 k-points, spin-polarised) to 38 s (480 k-points) on 4 vCPUs (AMD EPYC), summing to 2.4 min.", "r²SCAN relaxation, 2 runs (11 atoms, 5 steps): 15 s (192 k-points) and 19 s (480 k-points) on 16 vCPUs (AMD EPYC).", "r²SCAN single point with band energies (11 atoms, 240 k-points, bands at 193 k-points): 20 s on 16 vCPUs (AMD EPYC).", "Together these used 25 vCPU-minutes."]}}